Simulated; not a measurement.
{"formula": "LaRuBN", "space_group": "P4/nmm", "property": "surface energy and work function", "of": {"face": "(1 1 0)", "terminations": ["Ru, with LaBN at 1.33 Å beneath it as cut", "LaBN, with Ru at 1.34 Å beneath it as cut"]}, "method": {"name": "r²SCAN on a slab", "program": "dft", "known_error": "In our r²SCAN tests on four faces of Fe and Ni, work functions were 0.25 to 1.0 eV too low, and Fe's mean surface energy matched measurement; other magnets' are untested."}, "notes": ["The slab was started in the crystal's magnetic order, and no other was tried at the face.", "The surface stress is rough: in our test on one face of a metal, it went from 0.8 to 1.9 N/m with the mesh and the thickness.", "The cut breaks 14.3 La–La (3.77 to 3.78 Å), 9.5 La–N (2.67 Å), 9.5 La–Ru (3.21 Å), 9.5 Ru–B (2.27 Å) and 4.8 Ru–Ru (2.67 Å) bonds per nm², besides 9.5 La–B (2.99 Å) contacts, for the two new faces together.", "The slab's two sides differ, so its energy and stress are their means, and any pair of numbers is in the order of the terminations.", "The slab is bare and stoichiometric. A learned potential (PET-OMat) chose its cut and starting positions, from which r²SCAN relaxed it, with its middle held. A reconstruction may have been missed, and no other thickness was tried."], "caution": "The crystal's structure or ground state is in some doubt; see the notes after the results.", "structure": {"origin_choice": 2, "cell": {"a": 3.774, "c": 7.87}, "sites": [["La", "2c", 0.25, 0.25, 0.3297], ["Ru", "2a", 0.75, 0.25, 0], ["B", "2c", 0.25, 0.25, 0.8407], ["N", "2c", 0.25, 0.25, 0.6534]], "relaxed_in": "r²SCAN", "starting_structure": "a calculated one, made by putting other elements into a structure from the Materials Project or the Crystallography Open Database and relaxing it with the learned potential PET-OMat", "slab": {"atoms": 64, "thickness_A": 10.7, "surface_cell": {"a": 5.34, "b": 15.74, "gamma": 90.0}}}, "values": {"mean_surface_energy_J_per_m2": 1.33, "work_function_eV": [3.38, 2.01], "mean_tensile_surface_stress_averaged_over_directions_N_per_m": 1.9, "outer_atoms_move_out_from_slab_middle_A": [{"Ru": -0.2}, {"La": -0.04, "B": -0.25, "N": 0.0}]}, "ground_state": {"method": "r²SCAN", "program": "dft", "energy_above_hull_meV_per_atom": 15, "magnetic_order": "antiferromagnetic", "kind_of_order_is_decided_in_this_method": false}, "notes_on_the_results": {"notes": ["Another cut of this face gives 1.25 J/m².", "Another cut of this face gives 1.34 J/m².", "The remaining notes are on the crystal's structure and ground state.", "The magnetic order is undecided, since the lowest states are too close to rank with confidence. Only some starts reach its moments, and DFT often gives such a metal moments that the real one lacks, so this one's may not be real."]}, "run_times": {"this_property": ["The learned potential PET-OMat, first guess at the structure, which DFT may not use (16 atoms): 7 s on 4 vCPUs (AMD EPYC).", "The learned potential PET-OMat, screening and relaxations of candidate slabs, 4 runs: from 43 s (at most 96 atoms, 1 face) to 3.0 min (at most 96 atoms, 10 faces) on 16 vCPUs, summing to 6.5 min.", "r²SCAN relaxation in a fixed cell, 7 runs (spin-polarised, cell with vacuum): from 19 s (16 atoms, 100 k-points, 5 steps) to 7.5 min (64 atoms, 21 k-points, 7 steps) on 16 vCPUs, summing to 28 min.", "r²SCAN single point (16 atoms, 225 k-points, cell with vacuum): 50 s on 4 vCPUs (Intel Xeon).", "r²SCAN single point, 12 runs: from 16 s (16 atoms, 1,125 k-points, spin-polarised) to 5.0 min (64 atoms, 44 k-points, spin-polarised, cell with vacuum) on 16 vCPUs, summing to 19 min.", "Together these used 14 vCPU-hours.", "These runs were for 5 cuts of its faces together."]}}